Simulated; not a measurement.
{"formula": "LaCoGeN", "space_group": "P4/nmm", "property": "relaxed structure and formation energy", "method": {"name": "r²SCAN", "program": "dft", "known_error": "On compounds other than oxides and halides in our tests, it missed measured formation enthalpies by 0.06 eV per atom and volumes by 1.6% on average. Its competing phases and elements may have used any of our builds. Put on one zero, their energies agreed within 0.13 meV per atom in nine of ten, but about one magnetic run in fifty ended in another state."}, "notes": ["A learned potential took the relaxation's first steps, and DFT finished it. No distortion of lower symmetry was looked for, except any that an order of spins or orbitals brings, so the crystal may be unstable against one.", "The hull is built from a list of measured and predicted phases of these elements, in the same method. Most of those were relaxed by a learned potential and then loosely by DFT, which in a few left the potential's cell as it was.", "In our tests the cohesive energies of 22 transition metals missed by 0.4 eV per atom on average, and a compound carries its elements' errors in proportion.", "The states at the Fermi level are averaged over about 0.1 eV.", "Our list of phases has no other structure of this formula, so none was compared."], "values": {"formation_energy_eV_per_atom": -0.863, "energy_above_hull_meV_per_atom": 0, "cohesive_energy_eV_per_atom": 5.19, "band_gap_eV": 0.0, "states_at_fermi_level_per_eV_per_atom": 0.42, "unenhanced_sommerfeld_coefficient_mJ_per_K2_per_mol_of_atoms": 0.99, "density_g_per_cm3": 7.45, "volume_Å3_per_atom": 15.86, "magnetic_order": "none", "dimensions_of_bonding": 3, "is_polar": false, "nearest_neighbours_Å": {"Ge–N": 1.93, "Co–Ge": 2.3, "La–N": 2.43}, "neighbours": {"La": "5 N (1 at 2.43 and 4 at 2.74 Å), 4 Ge at 3.20 Å, 4 Co at 3.50 Å and 8 La (4 at 3.82 and 4 at 3.86 Å)", "Co": "4 Ge at 2.30 Å and 4 Co at 2.73 Å", "Ge": "1 N at 1.93 Å, 4 Co at 2.30 Å and 4 La at 3.20 Å", "N": "1 Ge at 1.93 Å and 5 La (1 at 2.43 and 4 at 2.74 Å) [NGeLa₅ octahedron, uneven bonds, angles 85 to 95°]"}, "shortest_distances_of_other_pairs_Å": {"Ge–Ge": 3.69}, "lowest_mixture_of_other_formulas": [{"formula": "CoGe", "space_group": "Pnma", "share_of_atoms": 0.5, "formation_energy_eV_per_atom": -0.104, "structure_is_by_analogy": true}, {"formula": "LaN", "space_group": "I4mm", "share_of_atoms": 0.5, "formation_energy_eV_per_atom": -1.531, "structure_is_from": "our own calculations"}], "energy_above_that_mixture_meV_per_atom": -45}, "structure": {"origin_choice": 2, "cell": {"a": 3.857, "c": 8.529}, "sites": [["La", "2c", 0.25, 0.25, 0.3429], ["Co", "2a", 0.75, 0.25, 0], ["Ge", "2c", 0.25, 0.25, 0.8541], ["N", "2c", 0.25, 0.25, 0.6273]], "relaxed_in": "r²SCAN", "before_relaxation": {"source": "a calculated one from the Alexandria database", "space_group": "P4/nmm", "origin_choice": 2, "cell": {"a": 3.876, "c": 8.586}, "sites": [["La", "2c", 0.25, 0.25, 0.3446], ["Co", "2a", 0.75, 0.25, 0], ["Ge", "2c", 0.25, 0.25, 0.852], ["N", "2c", 0.25, 0.25, 0.6253]]}}, "notes_on_the_results": {"notes": ["Through its 5 N, La shares edges with 8 La, and corners with 4 La (La–N–La 169°). That count leaves out Co and Ge.", "The formation energy is relative to double hcp La, ferromagnetic fcc Co (lower in r²SCAN than its usual form), diamond Ge and N₂ molecules.", "The LaN in the mixture lies 12 meV per atom below a measured form, which is in space group Fm-3m (COD 1537959).", "The relaxed crystal is itself among the listed phases, one from Alexandria.", "No state is clearly lower than this one, of those found from nine collinear starts."]}, "run_times": {"relaxation_and_ground_state": ["The learned potential PET-OMat, first guess at the structure, which DFT may not use (8 atoms): 11 s on 4 vCPUs (AMD EPYC).", "r²SCAN single point, 10 runs: from 8 s (8 atoms, 256 k-points, light settings) to 30 s (16 atoms, 128 k-points, spin-polarised, light settings) on 4 vCPUs (AMD EPYC), summing to 2.9 min.", "r²SCAN single point, 5 runs (16 atoms, spin-polarised): from 12 s (128 k-points, light settings) to 45 s (400 k-points) on 16 vCPUs (AMD EPYC), summing to 1.8 min.", "r²SCAN relaxation, 2 runs (8 atoms, 294 k-points, spin-polarised, 5 steps): 10 to 13 s each on 16 vCPUs (AMD EPYC).", "r²SCAN single point with band energies (8 atoms, 384 k-points, bands at 178 k-points): 18 s on 4 vCPUs (AMD EPYC).", "Together these used 48 vCPU-minutes."]}}